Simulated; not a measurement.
{"formula": "Na2SrUBr8", "space_group": "P2/m", "property": "magnetic ground state among collinear orders", "method": {"name": "r²SCAN+U (U = 1 eV on uranium)", "program": "dft", "known_error": "On oxides and halides of Ce and uranium we have tested it on only two measured magnets, which are too few to give its error."}, "notes": ["The moments are spins alone, and a site's is that within a sphere whose radius is about 0.4 of its atom's shortest bond.", "A label such as Br2 counts that element's sites, in the structure's order.", "The values with spin–orbit coupling rest on a further run, with no atom moved and the spins started along c. All the others leave it out. A small change in an actinide's spin doesn't show that the coupling matters little.", "The moments on uranium are the spins alone, without the orbital moment, which opposes the spin and is usually as large or larger. The real moments on uranium, and their order, may be quite different, or they may vanish.", "In our tests on UO₂, CeO₂ and CeF₃, the gap in r²SCAN+U was about 1 to 3 eV too narrow (against the measured gaps in Chen and Kaltsoyannis, J. Phys. Chem. C 126, 11426, 2022; Lukens et al., Chemical Science, 2023; and Itoh et al., Journal of Luminescence, 2009)."], "caution": "Some of these results are doubtful; see the notes after them.", "values": {"magnetic_order": "ferromagnetic", "kind_of_order_is_decided_in_this_method": false, "net_moment_μB_per_formula_unit": 2.0, "magnetisation_T": 0.055, "site_moments_μB": {"U": 1.96, "Br2": -0.03}, "with_spin_orbit": {"sizes_of_spin_moments_μB": {"U": 1.84}, "net_spin_moment_μB_per_formula_unit": 1.9}, "without_it_on_the_same_k_points": {"sizes_of_spin_moments_μB": {"U": 1.96}, "net_spin_moment_μB_per_formula_unit": 2.0}, "list_of_orders": [{"order": "spins opposed in none of the U–U pairs at 6.74 Å, all at 7.00 Å and all at 8.93 Å", "energy_meV_per_magnetic_atom": -0.9}, {"order": "spins opposed in all of the U–U pairs at 6.74 Å, none at 7.00 Å and all at 8.93 Å", "energy_meV_per_magnetic_atom": -0.9}, {"order": "spins opposed in none of the U–U pairs at 6.74 Å, all at 7.00 Å and none at 8.93 Å", "energy_meV_per_magnetic_atom": -0.8}, {"order": "spins opposed in all of the U–U pairs at 6.74 Å, none at 7.00 Å and none at 8.93 Å", "energy_meV_per_magnetic_atom": -0.8}, {"order": "parallel spins", "energy_meV_per_magnetic_atom": 0}]}, "structure": {"cell": {"a": 6.744, "b": 8.934, "c": 6.997, "beta": 92.25}, "sites": [["Na", "2i", 0, 0.2376, 0], ["Sr", "1g", 0.5, 0, 0.5], ["U", "1h", 0.5, 0.5, 0.5], ["Br", "2m", 0.233, 0, 0.1594], ["Br", "2n", 0.2452, 0.5, 0.1783], ["Br", "4o", 0.2668, 0.2745, 0.6577]], "relaxed_in": "r²SCAN+U (U = 1 eV on uranium)", "starting_structure": "a calculated one from the Alexandria database"}, "ground_state": {"method": "r²SCAN+U", "program": "dft", "energy_above_hull_meV_per_atom": 44}, "notes_on_the_results": {"notes": ["By their coarse meshes of k-points, the list's energies can be several meV off.", "The lowest orders that were compared lie within 1 meV per magnetic atom of each other, so in this method the crystal would order only below about 10 K, if at all, unless other pairs of spins couple more strongly.", "The magnetic order is undecided, since the lowest states are too close to rank with confidence. One of them has opposed spins and no net moment, and the values are for another.", "No state is clearly lower than this one, of those found from nine collinear starts. The list's distances and energies, per U, are from rougher runs with fewer k-points, on the structure relaxed from parallel spins. With the full k-points, and relaxed only where that promised a gain, the best other state lies 0.1 meV per U lower. That is so slight that parallel spins are shown by convention. The gap depends on the order: in r²SCAN+U and on the same k-points, another state, with opposed spins and no net moment, has a gap that is 0.08 eV wider. The list leaves out further states, from −0.8 up.", "The electrons with a U may settle in several states, and this is the lowest that a search found in this cell."]}}